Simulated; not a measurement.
{"formula": "NaAlNpO5", "space_group": "C2/c", "property": "magnetic ground state among collinear orders", "method": {"name": "r²SCAN", "program": "dft", "known_error": "On compounds of Ce, Yb and the actinides in our tests, it told rightly whether a magnet has a net moment or is an antiferromagnet in 29 of 41, and gave moments to 30 of 43 that have no magnetic order."}, "notes": ["The moments are spins alone, and a site's is that within a sphere whose radius is about 0.4 of its atom's shortest bond.", "A label such as O2 counts that element's sites, in the structure's order.", "The values with spin–orbit coupling rest on a further run, with no atom moved and the spins started along c. All the others leave it out. A small change in an actinide's spin doesn't show that the coupling matters little.", "A partly filled 5f shell has several states in r²SCAN, and a calculation can end in one that is up to 0.1 eV per atom above the lowest, with another gap and another ranking of the magnetic orders.", "The moments on neptunium are the spins alone, without the orbital moment, which opposes the spin and is usually as large or larger. The real moments on neptunium, and their order, may be quite different, or they may vanish.", "r²SCAN puts the filled 5f levels of neptunium too high and the empty ones too low, so the real gap may be much wider than r²SCAN's, as it was by 1.5 to 2 eV in our tests of three dioxides.", "With spin–orbit coupling a gap in r²SCAN is usually too narrow, so it needn't be nearer the real one than the gap without."], "caution": "Some of these results are doubtful; see the notes after them.", "structure": {"cell": {"a": 6.932, "b": 9.118, "c": 7.781, "beta": 115.42}, "sites": [["Na", "4e", 0, 0.3372, 0.25], ["Al", "4e", 0, 0.687, 0.25], ["Np", "4a", 0, 0, 0], ["O", "4e", 0, 0.0835, 0.25], ["O", "8f", 0.1058, 0.2004, 0.6266], ["O", "8f", 0.1914, 0.4343, 0.9091]], "relaxed_in": "r²SCAN", "starting_structure": "a calculated one from the Alexandria database"}, "values": {"magnetic_order": "antiferromagnetic", "kind_of_order_is_decided_in_this_method": true, "net_moment_μB_per_formula_unit": 0.0, "site_moments_μB": {"Np": [1.01, -1.01], "O2": [0.04, -0.04], "O3": [0.04, -0.04]}, "with_spin_orbit": {"sizes_of_spin_moments_μB": {"Np": 0.94}}, "without_it_on_the_same_k_points": {"sizes_of_spin_moments_μB": {"Np": 1.01}}, "list_of_orders": [{"order": "the ground state's order (spins opposed in all of the Np–Np pairs at 3.89 Å and all at 5.73 Å)", "energy_meV_per_magnetic_atom": -4.9}, {"order": "spins opposed in all of the Np–Np pairs at 3.89 Å and half at 5.73 Å", "energy_meV_per_magnetic_atom": -4.6}, {"order": "spins opposed in all of the Np–Np pairs at 3.89 Å and none at 5.73 Å", "energy_meV_per_magnetic_atom": -4.6}, {"order": "spins opposed in half of the Np–Np pairs at 3.89 Å and all at 5.73 Å", "energy_meV_per_magnetic_atom": -2.3}, {"order": "parallel spins", "energy_meV_per_magnetic_atom": 0}]}, "ground_state": {"method": "r²SCAN", "program": "dft", "energy_above_hull_meV_per_atom": 76}, "notes_on_the_results": {"notes": ["By their coarse meshes of k-points, the list's energies can be several meV off.", "Spins are opposed in all of the Np–Np pairs at 3.89 Å. The spins form alternating (1 0 −1) layers, 3.1 Å apart.", "This is the lowest state found from nine collinear starts. The list's distances and energies, per Np, are from rougher runs with fewer k-points, on the structure relaxed from parallel spins. With the full k-points, and relaxed only where that promised a gain, this state lies 4.9 meV per Np below parallel spins. Relaxing this order promised next to no gain, so its structure is the one to which the parallel start relaxed. The list leaves out further states, from −2.1 up."]}}